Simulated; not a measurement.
{"material": "amorphous Ge₉₃Zn₇ oxide", "family": "optical oxide films and glasses", "design": {"base": "Ge", "second": "Zn", "second_percent": 7, "third": null, "third_percent": 0, "fourth": null, "fourth_percent": 0}, "nominal_atomic_percent": {"Ge": 31.74, "O": 65.87, "Zn": 2.39}, "method": "One cell of this glass, which learned potentials quenched from the melt and DFT then relaxed. One cell's values scatter about the glass's. Springs kept the hot anions from pairing. So fast a quench leaves more disorder than a real glass has, and the composition may really crystallise or unmix. VASP then calculated the cells in r²SCAN+rVV10 at one k-point, without spin. A cell counts as relaxed if no force is over 0.15 eV/Å. A learned potential proposes how the ions follow a strain or a field, and directions in which it slides are pinned. That can leave one cell's modulus a fifth too high. The moduli are Voigt's averages, an upper bound. Neighbours are counted within 1.32 times the cation's usual distance to its three nearest anions, and their means are over the cations. The mean bond length averages each kind of bond's median. The formation energy is from the elements' crystals and molecules, whose runs had their own cutoff and k-meshes, with no correction. The electrons' responses are plain r²SCAN's. The spectrum is of independent electrons on a finer mesh, with the empty bands raised by HSE06's shift. Tauc's line is fitted where α is 30,000 to 200,000 per cm, and no gap is given where it ends well below the cells' lowest transitions. The index is at 633 nm, from ε∞ in a finite field, with that spectrum's dispersion.", "check_against_measurements": {"summary": "Against measurements on dense films and bulk glasses of oxides and oxynitrides, this method's mean error, and its root-mean-square error in a change, were: density 1% low and 5% (45 cases); Young's modulus 18% low and 21% (29 cases); index 1% high and 3% (34 cases); dielectric constant κ 3% low and 37% (76 cases); Tauc gap 13% low and 23% (31 cases, and 1 with no value). Over amorphous materials of all sorts, they were 1% high and 2% for 50 bond lengths, and 1% high and 13% for 53 coordination numbers. No formation energy or thermal conductivity was compared.", "properties": {"density": {"bar": "met", "least_change_taken_as_resolved": "12%"}, "Young's modulus": {"bar": "missed, with an error in a change of 21% (23% among films), against a bar of 11% and 64% for predicting no change", "least_change_taken_as_resolved": "26%"}, "refractive index": {"bar": "missed, with an error in a change of 4.1% among films, against a bar of 3.5% and 19% for predicting no change", "least_change_taken_as_resolved": "7%"}, "dielectric constant κ": {"bar": "missed, with an error in a change of 37% (45% among films), against a bar of 15% and 90% for predicting no change", "least_change_taken_as_resolved": "57%"}, "Tauc gap": {"bar": "missed, with an error in a change of 23%, against a bar of 9% and 39% for predicting no change", "least_change_taken_as_resolved": "26%"}, "mean bond length": {"bar": "missed, with an error in a change of 2.7% among films, against a bar of 2% and 22% for predicting no change", "least_change_taken_as_resolved": "4%"}, "mean coordination number": {"bar": "missed, with an error in a change of 13% (15% among films), against a bar of 10% and 69% for predicting no change", "least_change_taken_as_resolved": "17%"}}}, "atoms_in_the_cell": {"Ge": 32, "O": 66, "Zn": 2}, "density_g_per_cm3": 3.816, "youngs_modulus_gpa": 45.786, "mean_coordination": 4.206, "mean_bond_length_angstrom": 1.778, "formation_energy_ev_per_atom": -1.704, "bulk_modulus_gpa": 23.279, "shear_modulus_gpa": 19.53, "failures": [], "structure_from_the_learned_potential": {"cubic_cell_side_angstrom": 11.646, "positions_angstrom": {"Ge": [[8.731, 0.692, 8.93], [8.125, 1.398, 2.955], [7.669, 1.678, 5.941], [3.189, 8.217, 4.716], [9.597, 10.729, 1.6], [11.139, 3.66, 2.397], [2.965, 1.538, 4.359], [8.781, 4.239, 4.54], [9.674, 3.527, 9.758], [9.525, 5.698, 7.524], [7.735, 6.721, 3.06], [7.591, 7.862, 8.209], [9.498, 5.384, 0.544], [0.73, 10.221, 0.143], [8.501, 9.455, 4.487], [0.324, 7.218, 1.496], [5.171, 8.683, 2.202], [5.2, 0.306, 2.183], [3.408, 3.553, 8.035], [1.147, 3.083, 9.966], [4.837, 1.016, 6.898], [11.286, 6.086, 4.737], [2.742, 4.932, 5.079], [0.491, 0.473, 2.781], [2.751, 1.384, 0.721], [11.192, 10.424, 9.047], [3.009, 5.295, 10.644], [8.561, 9.603, 10.502], [3.035, 8.004, 0.226], [10.419, 8.519, 6.862], [2.693, 4.324, 2.031], [5.738, 9.617, 6.456]], "O": [[11.599, 7.174, 3.229], [11.62, 9.644, 7.535], [5.772, 10.317, 2.16], [2.439, 9.631, 0.251], [3.067, 7.025, 10.409], [6.901, 9.785, 5.164], [5.914, 1.8, 5.774], [2.783, 2.517, 2.076], [9.769, 5.459, 5.738], [1.742, 3.016, 8.322], [3.409, 5.111, 3.394], [0.978, 5.103, 5.22], [8.671, 3.037, 3.224], [10.422, 0.31, 8.681], [4.132, 9.386, 5.732], [8.365, 3.282, 5.968], [4.731, 8.101, 0.624], [10.062, 3.798, 1.059], [2.411, 3.096, 4.654], [7.591, 8.256, 9.917], [7.855, 6.154, 7.861], [5.385, 11.083, 7.386], [10.016, 9.708, 5.358], [8.241, 0.732, 4.59], [8.978, 4.915, 10.593], [3.271, 0.765, 6.036], [11.36, 7.625, 5.603], [8.494, 2.251, 9.685], [10.911, 6.384, 0.411], [0.958, 10.579, 10.047], [7.951, 0.759, 7.37], [8.786, 7.744, 4.017], [1.733, 9.226, 4.843], [3.583, 4.709, 0.57], [11.097, 10.749, 2.958], [8.565, 9.645, 0.579], [4.302, 0.618, 0.692], [10.156, 9.285, 9.867], [3.614, 4.417, 6.553], [9.111, 0.795, 1.675], [11.424, 2.045, 2.915], [2.035, 6.945, 1.258], [6.021, 8.306, 7.55], [1.565, 0.431, 4.175], [8.515, 10.277, 2.977], [3.205, 6.685, 5.445], [10.421, 4.748, 3.648], [11.14, 2.696, 10.268], [8.694, 8.867, 7.284], [3.664, 8.563, 3.08], [4.174, 0.539, 3.589], [8.274, 6.208, 1.467], [0.943, 4.572, 2.014], [10.859, 11.153, 0.359], [10.043, 4.181, 8.177], [10.508, 7.051, 7.962], [2.22, 1.983, 10.849], [1.515, 0.201, 1.315], [6.48, 1.453, 2.345], [0.004, 8.882, 1.101], [6.237, 7.57, 2.974], [7.496, 5.328, 4.081], [1.353, 4.726, 10.536], [7.909, 11.106, 9.841], [3.949, 4.538, 9.385], [4.44, 2.115, 8.173]], "Zn": [[11.544, 9.106, 4.142], [2.457, 10.721, 5.673]]}}, "structure_relaxed_by_dft": {"cubic_cell_side_angstrom": 11.517, "positions_angstrom": {"Ge": [[8.568, 0.657, 8.913], [8.079, 1.341, 2.977], [7.536, 1.641, 5.924], [3.116, 8.144, 4.644], [9.505, 10.612, 1.575], [10.941, 3.659, 2.315], [2.938, 1.478, 4.392], [8.675, 4.205, 4.542], [9.569, 3.454, 9.719], [9.472, 5.559, 7.485], [7.61, 6.67, 3.055], [7.489, 7.659, 8.144], [9.308, 5.407, 0.498], [0.786, 10.188, 0.144], [8.382, 9.402, 4.477], [0.36, 7.145, 1.448], [5.102, 8.604, 2.18], [5.161, 0.334, 2.17], [3.446, 3.513, 7.892], [1.153, 3.05, 9.776], [4.79, 0.92, 6.916], [11.185, 6.013, 4.649], [2.751, 4.868, 4.976], [0.496, 0.498, 2.758], [2.761, 1.404, 0.651], [11.095, 10.349, 8.943], [3.004, 5.287, 10.438], [8.506, 9.397, 10.422], [3.063, 7.948, 0.146], [10.31, 8.412, 6.818], [2.638, 4.339, 1.917], [5.632, 9.446, 6.451]], "O": [[0.054, 7.128, 3.187], [0.028, 9.548, 7.443], [5.739, 10.22, 2.093], [2.507, 9.582, 0.195], [3.076, 7.016, 10.171], [6.783, 9.714, 5.163], [5.784, 1.626, 5.661], [2.691, 2.535, 1.983], [9.701, 5.325, 5.699], [1.759, 2.982, 8.128], [3.37, 5.104, 3.285], [0.981, 5.009, 5.146], [8.702, 2.97, 3.253], [10.249, 0.32, 8.537], [4.039, 9.289, 5.693], [8.143, 3.275, 5.963], [4.753, 7.959, 0.601], [9.854, 3.794, 0.975], [2.409, 3.059, 4.545], [7.54, 8.035, 9.859], [7.776, 5.964, 7.764], [5.268, 10.857, 7.46], [9.899, 9.643, 5.346], [8.243, 0.701, 4.631], [8.852, 4.925, 10.398], [3.197, 0.726, 6.067], [11.214, 7.519, 5.552], [8.359, 2.202, 9.711], [10.711, 6.424, 0.384], [0.998, 10.571, 9.917], [7.69, 0.766, 7.407], [8.706, 7.692, 3.97], [1.656, 9.132, 4.788], [3.583, 4.659, 0.472], [10.939, 10.66, 2.918], [8.558, 9.395, 0.634], [4.332, 0.678, 0.645], [10.093, 9.15, 9.73], [3.715, 4.311, 6.384], [8.976, 0.803, 1.604], [11.311, 2.07, 2.857], [2.054, 6.829, 1.125], [5.908, 8.087, 7.494], [1.489, 0.431, 4.202], [8.373, 10.242, 2.969], [3.175, 6.613, 5.382], [10.254, 4.817, 3.52], [11.049, 2.625, 10.211], [8.568, 8.711, 7.224], [3.556, 8.531, 2.998], [4.039, 0.459, 3.51], [8.057, 6.191, 1.421], [0.874, 4.592, 1.904], [10.733, 11.054, 0.301], [10.005, 4.031, 8.116], [10.42, 6.939, 7.931], [2.254, 1.941, 10.618], [1.526, 0.202, 1.284], [6.4, 1.502, 2.475], [0.11, 8.84, 1.12], [6.105, 7.523, 3.078], [7.371, 5.259, 4.05], [1.343, 4.706, 10.328], [7.801, 10.908, 9.827], [3.976, 4.55, 9.197], [4.48, 2.091, 8.149]], "Zn": [[11.374, 9.018, 4.075], [2.305, 10.586, 5.722]]}}, "run_times": ["melt and quench on the learned potential PET-MAD-S 1.6 (with VASP's single points, to correct its pressure), 6 runs (99 to 100 atoms): 5,684 to 7,539 s each on 4 vCPUs (AMD EPYC).", "r²SCAN+rVV10 relaxation in VASP, 6 runs (99 to 100 atoms): 1,471 to 3,508 s each on 16 vCPUs (AMD EPYC, Intel Xeon).", "r²SCAN response to a field in VASP, 4 runs (99 to 100 atoms): 1,955 to 4,357 s each on 16 vCPUs (AMD EPYC, Intel Xeon).", "r²SCAN response to a field in VASP (again, by damped steps, as the Born charges had missed their sum rule) (100 atoms): 9,575 s on 16 vCPUs (AMD EPYC).", "r²SCAN+rVV10 force constants in VASP, 4 runs (99 to 100 atoms): 1,395 to 2,209 s each on 16 vCPUs (AMD EPYC).", "r²SCAN+rVV10 elastic constants in VASP, 6 runs (99 to 100 atoms): 2,573 to 4,827 s each on 16 vCPUs (AMD EPYC, Intel Xeon).", "HSE06 levels in VASP, 4 runs (99 to 100 atoms): 332 to 660 s each on 16 vCPUs (AMD EPYC, Intel Xeon).", "r²SCAN optical spectrum in VASP, 4 runs (99 to 100 atoms): 1,130 to 1,898 s each on 16 vCPUs (AMD EPYC, Intel Xeon)."]}